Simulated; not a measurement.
{"formula": "AgPdSn2F11", "space_group": "C2/m", "property": "magnetic ordering temperature, exchange couplings and magnons", "method": {"name": "r²SCAN fit to collinear orders' energies, with a classical Monte Carlo", "program": "The DFT code and UppASD 6.0.2", "known_error": "On insulators in our tests, it came within a quarter of the measured ordering temperature for 8 of 17, and was mostly too high."}, "notes": ["The couplings are from the energies of collinear orders, with the relaxed crystal held. 10 runs were made, in cells of up to 30 atoms. The k-meshes have 48 to 56 points.", "They are fitted to E = −Σ J e·e over pairs of unit vectors, so a positive J favours parallel spins. There are 5 couplings, out to 9.3 Å, which take in those of longer bonds. The fit has no separate term for one bond within that reach. They have as many terms as there are energies, so nothing tests the fit.", "The magnons are from linear spin-wave theory without anisotropy.", "The Curie–Weiss temperature is much rougher than an ordering temperature, and can have the wrong sign where couplings compete.", "A coupling's neighbours are the number of such pairs that an atom of its first site has, on average.", "With the same couplings, quantum spins S would have mean-field and Curie–Weiss temperatures (S + 1)/S times as large as these classical ones.", "The values leave out spin–orbit coupling.", "The remaining notes are on the crystal's structure and ground state.", "r²SCAN can choose the wrong magnetic order, or give one to a crystal that really has none."], "caution": "The crystal's structure or ground state is in some doubt; see the notes after the results.", "structure": {"cell": {"a": 9.207, "b": 6.917, "c": 7.738, "beta": 114.21}, "sites": [["Ag", "2a", 0, 0, 0], ["Pd", "2c", 0, 0, 0.5], ["Sn", "4i", 0.491, 0, 0.7629], ["F", "2d", 0, 0.5, 0.5], ["F", "4g", 0, 0.336, 0], ["F", "4i", 0.2587, 0, 0.666], ["F", "4i", 0.2802, 0, 0.1246], ["F", "8j", 0.0234, 0.215, 0.3084]], "relaxed_in": "r²SCAN", "starting_structure": "a calculated one from the Open Quantum Materials Database"}, "values": {"neel_temperature_K": 26, "mean_field_temperature_K": 42, "curie_weiss_temperature_K": -41, "model_keeps_the_order": true, "magnon_bandwidth_meV": 11, "fastest_magnon_speed_km_per_s": 7.3, "slowest_magnon_speed_km_per_s": 2.6, "mean_spins_with_what_they_induce_μB": {"Pd": 2.0}, "chief_couplings": [{"pair": "Pd–Pd", "distance_Å": 5.76, "neighbours": 4, "spins": "opposed", "J_meV": -2.48}, {"pair": "Pd–Pd", "distance_Å": 6.92, "neighbours": 2, "spins": "parallel", "J_meV": 0.11}, {"pair": "Pd–Pd", "distance_Å": 7.74, "neighbours": 2, "spins": "opposed", "J_meV": -0.43}, {"pair": "Pd–Pd", "distance_Å": 7.99, "neighbours": 4, "spins": "parallel", "J_meV": -0.04}, {"pair": "Pd–Pd", "distance_Å": 9.29, "neighbours": 2, "spins": "opposed", "J_meV": 0.04}]}, "ground_state": {"method": "r²SCAN", "program": "dft", "energy_above_hull_meV_per_atom": 23, "magnetic_order": "antiferromagnetic"}, "notes_on_the_results": {"notes": ["All of one atom's couplings add up to: Pd +10.8 meV. In such a sum each counts as positive where it favours this order. In the model, parallel spins lie 11 meV per spin above this order, with the structure held.", "In the model this order is stable against every small turn, so no spiral, canting or other order lies lower.", "The remaining notes are on the crystal's structure and ground state.", "Without a U, the gap in r²SCAN of a compound with moments on an open d shell can be several times too narrow."]}, "run_times": {"this_property": ["r²SCAN single point, 10 runs (30 atoms, spin-polarised): from 14 s (50 k-points) to 31 s (56 k-points) on 16 vCPUs (AMD EPYC), summing to 3.7 min.", "UppASD, classical Heisenberg Monte Carlo temperature scan with the model's ground state and spin waves (2 spins and 14 couplings per cell, supercells of some thousands of spins): 17 s on 16 vCPUs (Intel Xeon).", "Together these used 63 vCPU-minutes."]}}